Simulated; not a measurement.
{"formula": "Sc2MoFe5B2", "space_group": "P4/mbm", "property": "magnetic ground state among collinear orders", "method": {"name": "r²SCAN", "program": "dft", "known_error": "On metals of V to Ni other than oxides and halides in our tests, it told rightly whether a magnet has a net moment or is an antiferromagnet in 82 of 96, made strong magnets' net moments 14% too large on average, and gave moments to 13 of 22 that have no magnetic order. Its competing phases and elements may have used any of our builds. Put on one zero, their energies agreed within 0.13 meV per atom in nine of ten, but about one magnetic run in fifty ended in another state."}, "notes": ["The moments are spins alone, and a site's is that within a sphere whose radius is about 0.4 of its atom's shortest bond.", "A label such as Fe1 counts that element's sites, in the structure's order.", "r²SCAN puts the magnetic metals Cr, Fe and Co too low in energy beside many of their compounds, so one that has been made can seem unstable, most of all where that element is among its competing phases.", "Plain r²SCAN's moments in the antiferromagnetic metals that we tested were about right where the measured ones are large, but 1 to 2 μB too high where those are about 2 μB or less. Plain r²SCAN also gives moments, small or large, to many metals that have no magnetic order."], "caution": "Some of these results are doubtful; see the notes after them.", "structure": {"cell": {"a": 9.087, "c": 2.975}, "sites": [["Sc", "4g", 0.1744, 0.6744, 0], ["Mo", "2a", 0, 0, 0], ["Fe", "2c", 0, 0.5, 0.5], ["Fe", "8j", 0.0659, 0.2208, 0.5], ["B", "4g", 0.3812, 0.8812, 0]], "relaxed_in": "r²SCAN", "starting_structure": "a calculated one from the Alexandria database"}, "values": {"magnetic_order": "antiferromagnetic", "kind_of_order_is_decided_in_this_method": true, "net_moment_μB_per_formula_unit": 0.0, "site_moments_μB": {"Fe1": [1.73, -1.73], "Fe2": [2.32, -2.32]}, "list_of_orders": [{"order": "the ground state's order (spins opposed in none of the Fe1–Fe2 pairs at 2.61 Å, half of the Fe2–Fe2 pairs at 2.97 Å and all of the Fe1–Fe1 pairs at 2.97 Å)", "energy_meV_per_magnetic_atom": -77}, {"order": "spins opposed in half of the Fe2–Fe2 pairs at 2.97 Å (2.3 μB on only 4/5 of the Fe)", "energy_meV_per_magnetic_atom": -57}, {"order": "spins opposed in half of the Fe1–Fe2 pairs at 2.61 Å, none of the Fe2–Fe2 pairs at 2.97 Å and none of the Fe1–Fe1 pairs at 2.97 Å", "energy_meV_per_magnetic_atom": -22}, {"order": "spins opposed in all of the Fe1–Fe2 pairs at 2.61 Å, half of the Fe2–Fe2 pairs at 2.97 Å and none of the Fe1–Fe1 pairs at 2.97 Å", "energy_meV_per_magnetic_atom": -12.6}, {"order": "parallel spins", "energy_meV_per_magnetic_atom": 0}]}, "ground_state": {"method": "r²SCAN", "program": "dft", "energy_above_hull_meV_per_atom": 206}, "notes_on_the_results": {"notes": ["By their coarse meshes of k-points, the list's energies can be several meV off.", "Spins are parallel out to 2.74 Å, and opposed in half of the Fe2–Fe2 pairs at 2.97 Å and in all of the Fe1–Fe1 pairs at 2.97 Å. The spins form alternating (001) layers, 3.0 Å apart.", "This is the lowest state found from 95 collinear starts. The list's distances and energies, per Fe, are from rougher runs with fewer k-points, on one structure close to the final one. With the two compared states relaxed and with the full k-points, this state lies 61 meV per Fe below parallel spins. The list leaves out further states, from −12.1 up."]}}